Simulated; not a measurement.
{"formula": "GaN", "space_group": "F-43m", "property": "the optical frequencies, with the atoms that move in each", "method": {"name": "lattice dynamics at Γ, starting from the crystal as relaxed in r²SCAN-L", "program": "VASP 6.6.1", "run_in": "r²SCAN-L", "as_run": ["VASP calculated the vibrations at Γ from displacements in r²SCAN-L, for the relaxed crystal."], "in_general": "The harmonic frequencies at the zone centre of the primitive cell are calculated in the ground state's own method and magnetic order, for a metal or an insulator. They leave out the longitudinal shift, anharmonicity and the rest of the zone, so they can't show that a crystal is stable. Against 15 or more crystals' measurements, r²SCAN's and HSE06's highest frequency was typically 2 or 3% off, more if soft. Our DFT code gives the force constants, or VASP the forces on displaced atoms, from which our own scripts take them. The scripts impose the crystal's symmetry and the acoustic sum rule, and find the modes."}, "notes": ["VASP calculated the vibrations at Γ from displacements in r²SCAN-L, for the relaxed crystal."], "structure": {"cell": {"a": 4.521}, "sites": [["Ga", "4a", 0, 0, 0], ["N", "4c", 0.25, 0.25, 0.25]], "relaxed_in": "r²SCAN-L", "starting_structure": "a calculated one from the Open Quantum Materials Database"}, "values": {"lowest_optical_vibration_at_Γ_in_cm⁻¹": 532, "highest_vibration_at_Γ_without_the_longitudinal_shift_in_cm⁻¹": 532}, "notes_on_the_results": {"notes": ["Optical vibrations at Γ in cm⁻¹: 532 (×3). Its kinetic energy is 83% N and 17% Ga. In a polar crystal these are the transverse frequencies.", "Each element's frequency in cm⁻¹, if one of its atoms moved in every primitive cell, all in step, with the other atoms held, as a root mean square over sites and directions: Ga 218 and N 486. That leaves out the forces between an atom and its own copies, the nearest 3.2 Å away, so an atom that moved alone could be far faster. The root mean square of all the frequencies at Γ, with the three acoustic ones as zero, is 376 cm⁻¹."]}, "run_times": {"this_calculation": ["VASP, r²SCAN-L forces in one displaced cell for Γ phonons, 4 runs (2 atoms, 9×9×9 k-mesh): 18 to 29 s each on 16 vCPUs, summing to 90 s."]}}